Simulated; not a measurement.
{"formula": "Ti2AgSn", "space_group": "P4/mmm", "property": "magnetic ground state among collinear orders", "method": {"name": "r²SCAN", "program": "dft", "known_error": "On metals with no moment on V to Ni or in an f shell in our tests, it told rightly whether a magnet has a net moment or is an antiferromagnet in 4 of 7, gave moments to 7 of 18 that have no magnetic order, and made weak magnets' moments several times too large. Its competing phases and elements may have used any of our builds. Put on one zero, their energies agreed within 0.13 meV per atom in nine of ten, but about one magnetic run in fifty ended in another state."}, "notes": ["The moments are spins alone, and a site's is that within a sphere whose radius is about 0.4 of its atom's shortest bond.", "The values with spin–orbit coupling rest on a further run, with no atom moved and the spins started along c. All the others leave it out.", "r²SCAN can give a metal moments that are too large, or that the real one lacks, and can choose the wrong order."], "caution": "Some of these results are doubtful; see the notes after them.", "structure": {"cell": {"a": 4.122, "c": 4.286}, "sites": [["Ti", "2e", 0, 0.5, 0.5], ["Ag", "1a", 0, 0, 0], ["Sn", "1c", 0.5, 0.5, 0]], "relaxed_in": "r²SCAN", "starting_structure": "a calculated one from the Alexandria database"}, "values": {"magnetic_order": "antiferromagnetic", "kind_of_order_is_decided_in_this_method": true, "net_moment_μB_per_formula_unit": 0.0, "site_moments_μB": {"Ti": [1.04, -1.04]}, "with_spin_orbit": {"sizes_of_spin_moments_μB": {"Ti": 1.04}}, "without_it_on_the_same_k_points": {"sizes_of_spin_moments_μB": {"Ti": 1.04}}, "list_of_orders": [{"order": "the ground state's order (spins opposed in none of the Ti–Ti pairs at 2.91 Å, none at 4.11 Å and all at 4.31 Å)", "energy_meV_per_magnetic_atom": -34}, {"order": "parallel spins", "energy_meV_per_magnetic_atom": 0}, {"order": "spins opposed in half of the Ti–Ti pairs at 2.91 Å, half at 4.11 Å and all at 4.31 Å", "energy_meV_per_magnetic_atom": 9.3}, {"order": "spins opposed in half of the Ti–Ti pairs at 2.91 Å, all at 4.11 Å and all at 4.31 Å", "energy_meV_per_magnetic_atom": 24}, {"order": "spins opposed in all of the Ti–Ti pairs at 2.91 Å, none at 4.11 Å and all at 4.31 Å (0.5 μB on Ti)", "energy_meV_per_magnetic_atom": 72}]}, "ground_state": {"method": "r²SCAN", "program": "dft", "energy_above_hull_meV_per_atom": 58}, "notes_on_the_results": {"notes": ["By their coarse meshes of k-points, the list's energies can be several meV off.", "Spins are parallel out to 4.12 Å, and opposed in all of the Ti–Ti pairs at 4.29 Å and in all at 5.18 Å. The spins form alternating (001) layers, 4.3 Å apart.", "This is the lowest state found from ten collinear starts. The list's distances and energies, per Ti, are from rougher runs with fewer k-points, on the structure relaxed from parallel spins. With the two compared states relaxed and with the full k-points, this state lies 32 meV per Ti below parallel spins. The list leaves out further states, from +29 up."]}}